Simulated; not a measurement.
{"formula": "KBi(SO4)2", "space_group": "R32", "property": "refractive index and optical absorption", "method": {"name": "r²SCAN by independent particles, moved to HSE06's gap, without excitons, local fields, phonons or spin–orbit coupling", "program": "dft", "known_error": "In our tests on 54 crystals with direct gaps over 1.2 eV, it missed the refractive index measured below the gap by 3% on average, while Abbe numbers were about a quarter too high, and absorption near the edge was often only half the measured."}, "notes": ["If p, d or f levels of Bi form a band edge, spin–orbit coupling mixes them, which can brighten a weak or forbidden transition, though not one that parity forbids.", "The onsets share the error of HSE06's gap. In our tests on 56 compounds of Tl, Pb or Bi, HSE06 without spin–orbit coupling missed the measured gap by 0.5 eV on average, and was usually too wide.", "Coordinates of k are in the reciprocal axes of the conventional cell.", "The remaining notes are on the crystal's structure and ground state.", "With spin–orbit coupling a gap in r²SCAN is usually too narrow, so it needn't be nearer the real one than the gap without."], "caution": "Some of these results are doubtful; see the notes after them.", "values": {"refractive_index_at_long_wavelengths": 1.73, "electronic_permittivity": 3.01, "refractive_index_at_589_nm": 1.76, "refractive_index_at_589_nm_by_polarisation": {"across c": 1.75, "along c": 1.79}, "birefringence_at_long_wavelengths": 0.036, "birefringence_at_589_nm": 0.038, "abbe_number": 41, "onset_of_direct_absorption_at_1_per_μm_eV": 5.92, "onset_above_band_gap_eV": 0.03, "onset_of_direct_absorption_at_10_per_μm_eV": 5.93, "direct_absorption_at_589_nm_per_μm": 0, "efficiency_of_an_ideal_solar_cell_0.5_μm_thick_by_direct_absorption_percent": 0.0}, "structure": {"cell": {"a": 5.006, "c": 24.064}, "sites": [["K", "3a", 0, 0, 0], ["Bi", "3b", 0, 0, 0.5], ["S", "6c", 0, 0, 0.25], ["O", "6c", 0, 0, 0.3101], ["O", "18f", -0.0094, 0.7158, 0.228]], "relaxed_in": "r²SCAN", "starting_structure": "a calculated one, made by putting other elements into a structure from the Materials Project or the Crystallography Open Database and relaxing it with the learned potential PET-OMat"}, "ground_state": {"method": "r²SCAN", "program": "dft", "energy_above_hull_meV_per_atom": 33, "magnetic_order": "none"}, "notes_on_the_results": {"notes": ["Every transition is moved up by 0.96 eV, which makes the least direct gap 5.92 eV, as in HSE06. The band gap in HSE06 is 5.88 eV, and without phonons nothing is absorbed between the two.", "The transition across r²SCAN's least direct gap, at a point near k = (0.28, 0, 0.04), is weak: its Kane energy 2|p|²/m is 0.73 eV, as a mean over polarisations (0.92 across c and 0.35 along c). The first transition at that point whose mean Kane energy is 1 eV or more lies 0.19 eV higher. But absorption is strong just above that gap, so the transition across the least direct gap doesn't describe the edge.", "Up to 13 eV, the mean ε₂, smoothed by 0.1 eV, has 5 peaks, of which the lowest in energy and the most prominent are 4.8 at 6.1 eV, 4.2 at 7.9 eV, 3.4 at 9.0 eV and 2.7 at 11.3 eV.", "Spin–orbit coupling, which is left out, narrows the least direct gap by 1.25 eV, and may move the onsets by as much.", "The remaining notes are on the crystal's structure and ground state.", "The crystal lies 33 meV per atom above another structure of this formula, one built by analogy with a form of TlBiS₂O₈, in space group C2/c.", "Without spin–orbit coupling, a wide gap in r²SCAN of an oxide of Bi is typically within about 10% of the measured edge of absorption."]}, "run_times": {"this_property": ["HSE06 single point with band energies (12 atoms, 32 k-points, bands at 3 k-points): 33 s on 16 vCPUs (Intel Xeon).", "r²SCAN single point with independent-particle optics (12 atoms, 108 k-points, 80 bands, k·p interpolation between the k-points): 62 s on 4 vCPUs (Intel Xeon).", "r²SCAN single point with independent-particle optics (12 atoms, 108 k-points, 1 k-point for the optics, 24 empty bands): 26 s on 4 vCPUs (Intel Xeon).", "Together these used 15 vCPU-minutes."]}}